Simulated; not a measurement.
{"formula": "Sr3Si2As4", "space_group": "C2/c", "property": "surface energy and band edges", "of": {"face": "(0 1 0)", "termination": "Sr, with SrAs2 at 0.13 Å beneath it as cut"}, "method": {"name": "r²SCAN+rVV10 on a slab, with HSE06 for the band edges that are marked so", "program": "dft", "known_error": "In our tests on ten faces, ionisation energies were on average 0.4 eV off in HSE06 and 0.8 in r²SCAN, and up to 1.1 and 1.7 too low (MgO), and seven faces' affinities 0.3 and 0.4 eV off on average, and up to 0.9 and 1.2; the surface energy is untested."}, "notes": ["The cut breaks 14.0 Sr–As (3.15 to 3.16 Å) bonds per nm², for the two new faces together.", "The slab is bare and stoichiometric. A learned potential (PET-OMat) chose its cut and starting positions, from which r²SCAN+rVV10 relaxed it, with its middle held. A reconstruction may have been missed.", "The remaining notes are on the crystal's structure and ground state.", "The gap in r²SCAN+rVV10 is typically 20 to 30% too narrow, by our tests."], "values": {"surface_energy_J_per_m2": 0.83, "ionisation_energy_eV": 3.86, "electron_affinity_eV": 2.68, "ionisation_energy_hse06_eV": 4.03, "electron_affinity_hse06_eV": 2.54, "gap_at_face_eV": 1.17, "tensile_surface_stress_averaged_over_directions_N_per_m": 0.6, "outer_atoms_move_out_from_slab_middle_A": {"Sr": -0.16}}, "structure": {"cell": {"a": 9.197, "b": 16.824, "c": 7.373, "beta": 122.49}, "sites": [["Sr", "4e", 0, 0.0582, 0.25], ["Sr", "4e", 0, 0.5655, 0.25], ["Sr", "4e", 0, 0.8136, 0.25], ["Si", "8f", 0.1514, 0.3209, 0.3441], ["As", "8f", 0.245, 0.4334, 0.2523], ["As", "8f", 0.2467, 0.1968, 0.2816]], "relaxed_in": "r²SCAN+rVV10", "starting_structure": "a measured one from the Crystallography Open Database", "slab": {"atoms": 54, "thickness_A": 25.2, "surface_cell": {"a": 7.37, "b": 8.13, "gamma": 107.4}}}, "ground_state": {"method": "r²SCAN+rVV10", "program": "dft", "energy_above_hull_meV_per_atom": 0, "magnetic_order": "none"}, "run_times": {"this_property": ["The learned potential PET-OMat, first guess at the structure, which DFT may not use (18 atoms): 10 s on 4 vCPUs (Intel Xeon).", "The learned potential PET-OMat, screening and relaxations of candidate slabs, 3 runs (at most 128 atoms): from 45 s (1 face) to 5.5 min (14 faces) on 16 vCPUs, summing to 8.2 min.", "r²SCAN+rVV10 relaxation in a fixed cell, 6 runs (cell with vacuum): from 26 s (36 atoms, 6 k-points, 7 steps) to 61 s (36 atoms, 4 k-points, 10 steps) on 16 vCPUs (AMD EPYC), summing to 3.9 min.", "r²SCAN+rVV10 single point, 8 runs (cell with vacuum): from 14 s (36 atoms, 4 k-points) to 38 s (54 atoms, 9 k-points) on 16 vCPUs (AMD EPYC), summing to 3.0 min.", "r²SCAN+rVV10 single point, 4 runs: from 14 s (18 atoms, 3×3×3 k-mesh) to 34 s (36 atoms, 4 k-points, cell with vacuum) on 4 vCPUs (AMD EPYC), summing to 89 s.", "r²SCAN+rVV10 single point with band energies, 3 runs (54 atoms, 9 k-points, cell with vacuum): from 68 s (bands at 14 k-points) to 76 s (bands at 20 k-points) on 16 vCPUs (AMD EPYC), summing to 3.6 min.", "r²SCAN+rVV10 single point with band energies, 2 runs (18 atoms, bands at 1 k-point): 15 s (20 k-points) and 20 s (36 k-points) on 4 vCPUs (AMD EPYC).", "HSE06 single point with band energies (18 atoms, 36 k-points, bands at 6 k-points): 47 s on 32 vCPUs (AMD EPYC).", "HSE06 single point, 3 runs (36 atoms, 4 k-points, cell with vacuum): 12 to 19 min each on 16 vCPUs (AMD EPYC), summing to 45 min.", "Together these used 18 vCPU-hours.", "These runs were for 3 cuts of its faces together."]}}